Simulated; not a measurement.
{"formula": "CaCrO4", "space_group": "I4_1/a", "property": "relaxed structure and formation energy", "method": {"name": "r²SCAN", "program": "dft", "known_error": "On oxides and halides in our tests, it missed measured formation enthalpies by 0.07 eV per atom and volumes by 1% on average. Its competing phases and elements may have used any of our builds. Put on one zero, their energies agreed within 0.13 meV per atom in nine of ten, but about one magnetic run in fifty ended in another state."}, "notes": ["A learned potential took the relaxation's first steps, and DFT finished it. No distortion of lower symmetry was looked for, except any that an order of spins or orbitals brings, so the crystal may be unstable against one.", "The hull is built from a list of measured and predicted phases of these elements, in the same method. Most of those were relaxed by a learned potential and then loosely by DFT, which in a few left the potential's cell as it was.", "In our tests the cohesive energies of 22 transition metals missed by 0.4 eV per atom on average, and a compound carries its elements' errors in proportion.", "The formation energy is relative to fcc Ca, antiferromagnetic bcc Cr and O₂ molecules.", "The gap in r²SCAN is typically 20 to 30% too narrow, by our tests."], "structure": {"origin_choice": 2, "cell": {"a": 5.034, "c": 11.662}, "sites": [["Ca", "4a", 0, 0.25, 0.125], ["Cr", "4b", 0, 0.25, 0.625], ["O", "16f", 0.1232, 0.0064, 0.7025]], "relaxed_in": "r²SCAN", "before_relaxation": {"source": "a calculated one from the Open Quantum Materials Database", "space_group": "I4_1/a", "origin_choice": 2, "cell": {"a": 5.057, "c": 11.462}, "sites": [["Ca", "4a", 0, 0.25, 0.125], ["Cr", "4b", 0, 0.25, 0.625], ["O", "16f", 0.1273, 0.0049, 0.7043]]}}, "values": {"formation_energy_eV_per_atom": -2.503, "energy_above_hull_meV_per_atom": 27, "cohesive_energy_eV_per_atom": 5.32, "band_gap_eV": 2.45, "gap_is_direct": false, "least_direct_gap_eV": 2.51, "density_g_per_cm3": 3.51, "volume_Å3_per_atom": 12.32, "magnetic_order": "none", "dimensions_of_bonding": 3, "is_polar": false, "nearest_neighbours_Å": {"Cr–O": 1.64, "Ca–O": 2.47}, "neighbours": {"Ca": "8 O at 2.47 Å [CaO₈ triangular dodecahedron]", "Cr": "4 O at 1.64 Å [CrO₄ tetrahedron]", "O": "1 Cr at 1.64 Å and 2 Ca at 2.47 Å"}, "shortest_distances_of_other_pairs_Å": {"Ca–Cr": 3.56, "Ca–Ca": 3.85, "Cr–Cr": 3.85}, "lowest_mixture_of_other_formulas": [{"formula": "Ca2Cr2O7", "space_group": "P-1", "share_of_atoms": 0.917, "formation_energy_eV_per_atom": -2.568, "structure_is_by_analogy": true}, {"formula": "O2", "space_group": "C2/m", "share_of_atoms": 0.083, "formation_energy_eV_per_atom": -0.028, "structure_is_from": "the Materials Project"}], "energy_above_that_mixture_meV_per_atom": -146}, "measured": ["Measured on CaCrO4 (I41/amd): density 3.12 g/cm³.", "Measured on CaCrO4 (tetragonal, I41/amd): formation enthalpy -1379 kJ/mol.", "Measured on CaCrO4 (I41/amd): formation enthalpy -1379 kJ/mol (298.15 K).", "Measured on CaCrO4 (I41/amd): volume 13.89 Å³/atom (diffraction)."], "notes_on_the_results": {"notes": ["Through its 8 O, Ca shares edges with 4 Ca, and corners with 8 Cr. Through its 4 O, Cr shares corners with 8 Ca.", "The crystal lies 27 meV per atom above another structure of this formula, a measured one (COD 1010939) in space group I4_1/amd. That structure has a formation energy of −2.529 eV per atom and 13.6 Å³ per atom, and is listed with 12 atoms in its primitive cell. On its own mesh of k-points, that structure's gap is 2.6 eV in r²SCAN.", "The relaxed crystal is itself among the listed phases, one built by analogy with a form of CaMoO₄.", "No moments survive from a start with parallel spins.", "The band gap is indirect, from a point near k = (0.17, 0.11, 0) to Γ. At their nearest, the two edges' k-points lie 0.25 Å⁻¹ apart. The least direct gap lies at Γ. Here k is in the reciprocal axes of the conventional cell."]}, "run_times": {"relaxation_and_ground_state": ["The learned potential PET-OMat, first guess at the structure, which DFT may not use (12 atoms): 11 s on 4 vCPUs (AMD EPYC).", "r²SCAN single point, 2 runs (12 atoms): 10 s (75 k-points, spin-polarised) and 11 s (256 k-points) on 4 vCPUs (AMD EPYC).", "r²SCAN relaxation (12 atoms, 75 k-points, 5 steps): 10 s on 4 vCPUs (AMD EPYC).", "r²SCAN single point with band energies, 3 runs (12 atoms, 75 k-points): from 6 s (bands at 13 k-points) to 13 s (bands at 81 k-points) on 4 vCPUs (AMD EPYC), summing to 26 s.", "Together these used 4.5 vCPU-minutes."]}}